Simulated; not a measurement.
{"formula": "FeGe", "space_group": "P2_13", "property": "altermagnetism and spin splitting", "method": {"name": "r²SCAN", "program": "The DFT code and BoltzTraP2 26.3.1", "known_error": "Its classing of a given order agreed with a second analysis for all 137 antiferromagnets in our tests, and r²SCAN overstated the largest splitting by 40% in the one metal that we set against photoemission (Yang et al., arXiv:2405.12575)."}, "notes": ["A mean splitting is over a k-mesh with points where symmetry allows no splitting, which in our tests made it typically 5% too low, and can hide most of a small one.", "The remaining notes are on the crystal's structure and ground state.", "A real form can lie above another if it is made at high pressure or temperature. DFT can also misrank two forms, as r²SCAN puts rutile above anatase, and hcp Co above bcc.", "r²SCAN puts the magnetic metals Cr, Fe and Co too low in energy beside many of their compounds, so one that has been made can seem unstable, most of all where that element is among its competing phases.", "r²SCAN can give a metal moments that are too large, or that the real one lacks, and can choose the wrong order."], "caution": "Some of these results are doubtful; see the notes after them.", "values": {"is_altermagnet": true, "largest_spin_moment_within_a_sphere_μB": 2.26, "wave_type": "d", "mean_splitting_in_the_top_1_eV_of_filled_states_eV": 0.081, "mean_splitting_in_the_bottom_1_eV_of_empty_states_eV": 0.051, "largest_splitting_in_those_filled_states_eV": 0.505, "largest_spin_polarisation_of_a_current_percent": null, "is_clearly_below_other_sorts_of_order": false, "best_other_order_less_best_altermagnet_meV_per_magnetic_atom": null}, "measured": ["Measured: ordered moment 1 μB (for Fe)."], "structure": {"cell": {"a": 4.723}, "sites": [["Fe", "4a", 0.1146, 0.1146, 0.1146], ["Ge", "4a", 0.4074, 0.4074, 0.4074]], "relaxed_in": "r²SCAN", "starting_structure": "a measured one from the Crystallography Open Database"}, "ground_state": {"method": "r²SCAN", "program": "dft", "energy_above_hull_meV_per_atom": 164, "magnetic_order": "antiferromagnetic"}, "notes_on_the_results": {"notes": ["In the calculated order, spins are opposed in 2/3 of the Fe–Fe pairs at 2.90 Å. The real crystal's pattern can be another.", "It is an altermagnet, of d-wave type. No translation or inversion takes one spin's atoms to the other's, but a twofold screw rotation does. So the two spins' bands are split, with a sign that changes across two surfaces through Γ. Of the orders that were searched, the best that isn't an altermagnet came out no higher than it. That compares the best order of each sort on the structure and k-points of the search's rougher runs, and so leaves out what each gains by relaxing.", "The splittings leave out spin–orbit coupling, and are between each band and the same band of the other spin at its k-point. The largest splitting found in the top 1 eV of the filled states is 0.51 eV, between −0.56 and −0.06 eV from the Fermi level, at a point near k = (0.47, 0.17, 0.17). Bands are paired in order of energy, which understates a splitting where they cross. By BoltzTraP2, at 300 K and with one relaxation time for both spins, a current is polarised by 2% at most, which is less than the k-mesh resolves. Here k is in the reciprocal axes of the conventional cell.", "The remaining notes are on the crystal's structure and ground state.", "Another structure of this formula, one from the Materials Project in space group P6/mmm, lies 105 meV per atom below the crystal.", "In its magnetic order, a distortion strains the crystal by up to 1.7% and shifts atoms by up to 0.09 Å, which is averaged out in the structure that is given."]}, "run_times": {"this_property": ["BoltzTraP2, band interpolation and Boltzmann transport for one spin (8 atoms, 4 bands, 1,921 irreducible k-points): 24 s on 16 vCPUs (AMD EPYC)."]}}